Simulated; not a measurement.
{"formula": "Ca2RuNbO6", "space_group": "P2_1/m", "property": "Bader charges", "method": {"name": "r²SCAN, with Bader's analysis of the density", "program": "our DFT code", "known_error": "In our tests on over 100 crystals, our DFT code's and VASP's mean charges of an element differed by 0.01 e in the median, and by about 0.3 e at most, in perchlorates, where our DFT code's match a calculation with all the electrons."}, "notes": ["Sites are numbered by element in the order of the structure's list, and are given only where an element's atoms differ by 0.05 e or more.", "A Bader charge is not an oxidation state: in a salt it's usually smaller, and in an alloy it also counts how the atoms share the space.", "Our own script averages the atoms' charges, and gives any maximum of the density on a bond between two like atoms of a non-metal or metalloid to those atoms.", "Electrons between the atoms, as in an electride, count as an atom's unless the density has a maximum there.", "The remaining notes are on the crystal's structure and ground state.", "Without a U, r²SCAN can turn an insulating oxide or halide with moments into a metal.", "r²SCAN can give a metal moments that are too large, or that the real one lacks, and can choose the wrong order."], "caution": "The crystal's structure or ground state is in some doubt; see the notes after the results.", "values": {"mean_charges_e": {"Ca": 1.6, "Ru": 1.57, "Nb": 2.78, "O": -1.26}, "charges_of_unlike_sites_e": {"O1": -1.33, "O2": -1.17, "O3": -1.26, "O4": -1.27}, "mean_basin_volumes_Å3": {"Ca": 11.4, "Ru": 11.7, "Nb": 8.8, "O": 12.4}}, "structure": {"cell": {"a": 5.416, "b": 7.726, "c": 5.629, "beta": 89.99}, "sites": [["Ca", "2e", 0.0122, 0.25, 0.4338], ["Ca", "2e", 0.4811, 0.25, 0.9521], ["Ru", "2a", 0, 0, 0], ["Nb", "2d", 0.5, 0, 0.5], ["O", "2e", 0.5943, 0.25, 0.5295], ["O", "2e", 0.904, 0.25, 0.0256], ["O", "4f", 0.2072, 0.0467, 0.6983], ["O", "4f", 0.3037, 0.0488, 0.2131]], "relaxed_in": "r²SCAN", "starting_structure": "a calculated one from the Open Quantum Materials Database"}, "ground_state": {"method": "r²SCAN", "program": "our DFT code", "energy_above_hull_meV_per_atom": 28, "magnetic_order": "ferromagnetic", "kind_of_order_is_decided_in_this_method": false}, "notes_on_the_results": {"notes": ["The remaining notes are on the crystal's structure and ground state.", "The magnetic order is undecided, since the lowest states are too close to rank with confidence.", "The ground state leaves out spin–orbit coupling, which is strong on Ru, and can change or remove the moments, and with them the order and any gap."]}, "run_times": {"this_property": ["Our DFT code, r²SCAN single point with Bader charges (20 atoms, 512 k-points, spin-polarised): 80 s on 16 vCPUs (AMD EPYC)."]}}